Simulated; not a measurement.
{"material": "Ni(111) on SiO₂(110) (rutile structure)", "family": "metal films on oxides and halides", "design": {"metal": "Ni(111)", "substrate": "r-SiO2(110)"}, "interface": "Ni(111) on SiO₂(110) (rutile structure)", "metal_structure": "fcc", "model": "A clean film on a clean face, at 0 K. It is strained to a common cell with at least six of its atoms to a layer, and never to a smaller one or a multiple of that, even where the two lattices match, so it usually meets the face at many different sites. The work of adhesion is the work to part them, or twice the metal's surface energy if that is less. The contact angle follows from it by the Young–Dupré equation.", "method": "r²SCAN+rVV10 with PAW at 450 eV, in the DFT code. The learned potential PET-MAD searched for the face's reconstruction and the film's placing, and DFT relaxed the lowest that it found, with the ceramic's lower half held and the film's outer layers rigid. There is no dipole correction. The ceramic's surface energy is the mean for slabs of six and of seven layers, which give 1.68 and 1.69 J/m², by r²SCAN+rVV10, with its own PAW datasets and a smooth cutoff centred on 540 eV. Those two had every atom free, 0.05 eV of smearing and a dipole correction. Each material's crystal, the ceramic's surface energy, the metal's and an insulator's band edges were calculated once beforehand, and aren't among this design's timed runs. The crystals and edges are from the DFT code, and a surface energy whose method isn't given above is from the DFT code.", "check_against_measurements": {"summary": "The work of adhesion was compared with published wetting, mostly read at second hand (Harding 1970, Ogino 1973, Li 1992, Gladkikh 2015, and others). Nearly all is of liquid drops, whose works were divided by 0.78, the median ratio of the liquids' measured tensions to the calculated surface energies. On 46 pairs, changes were 0.73 J/m² off, against 0.84 for predicting none, but changes of substrate alone were no better than predicting none, and Fe, Co and Ni on silica came out about 1 J/m² too low. So the least change is supported only for a change of metal. A single contact angle, fitted to all pairs, does better, at 0.60. Pairs that reacted in the laboratory were left out, though some are allowed here, such as Ti on MgO. The angle was not scored, and the height and the barrier are unchecked. Three pairs that were found later, on Y₂O₃ and BaTiO₃, were missed by 0.4 to 0.6 J/m², and leave those figures nearly as they are. Only 16 of the listed crystals were compared, so the rest are unchecked, as are films of Sb, Bi and compounds.", "properties": {"work of adhesion": {"bar": "missed, with an error in a change of 0.73 J/m² where at most 0.45 was allowed, and 73% of signs right where 80% were needed", "least_change_taken_as_resolved": "0.8 J/m²"}}, "failed": {"a work of adhesion's change between two substrates": "an error in a change of 0.68 J/m², against a bar of 0.45 and 0.60 for predicting no change"}}, "warnings": ["The pair was screened for reactions by a potential with no spin, which can miss this metal's."], "caution": "Some of these results are doubtful; see the notes after them.", "work_of_adhesion_J_per_m2": 1.12, "work_to_part_J_per_m2": 1.12, "work_to_part_before_sides_relax_J_per_m2": 2.83, "work_to_part_by_PET_MAD_J_per_m2": 0.66, "given_back_as_sides_relax_J_per_m2": {"film": 0.1, "ceramic": 1.62}, "contact_angle_degrees": 123, "metal_surface_energy_J_per_m2": 2.47, "ceramic_surface_energy_mean_of_both_faces_J_per_m2": 1.68, "first_layer_above_highest_ceramic_atom_angstrom": 1.81, "first_layer_to_nearest_ceramic_atom": {"Ni–O": {"least_angstrom": 1.96, "mean_angstrom": 2.5, "film_atoms": 12, "film_atoms_near_the_least": 4, "near_means_within_angstrom": 0.35}, "Ni–Si": {"least_angstrom": 2.41, "mean_angstrom": 3.08, "film_atoms": 12, "film_atoms_near_the_least": 2, "near_means_within_angstrom": 0.35}}, "in_the_top_angstrom_of_a_cell_of_the_bare_face": "1 O and 1 Si", "area_angstrom2": 63.0, "film_principal_strains": [0.0181, -0.0086], "angle_as_laid_between_film_shortest_in_plane_bond_and_face_shortest_repeat_degrees": 23.9, "k_mesh": [4, 3, 1], "electron_barrier_with_HSE06_edges_eV": 4.79, "ceramic_HSE06_gap_on_its_mesh_eV": 7.74, "barrier_range_over_the_middle_atoms_eV": 2.51, "barrier_definition": "The bulk's HSE06 conduction edge, lined up on the electrostatic potential at the slab's middle atoms, less the slab's r²SCAN+rVV10 Fermi level. The range is the span of those atoms' line-ups. That span is between single sites of a thin, relaxed slab, and isn't the mean's error. In 173 test designs the innermost atoms alone moved the mean by at most about 0.25 eV.", "bulk_HSE06_and_r2SCAN_edges_seconds_on_16_CPUs": 4, "crystals": ["SiO₂ is indexed in P42/mnm, with a = 4.175 Å, c = 2.668 Å, as DFT relaxed it. It started from the Crystallography Open Database's entry 9005796, which PET-MAD relaxed first."], "structure_relaxed_by_PET_MAD": {"cell_angstrom": [[-5.905, 2.668, 0.0], [-5.905, -8.004, 0.0], [0.0, 0.0, 27.155]], "elements": ["O", "O", "O", "O", "Si", "Si", "Si", "Si", "O", "O", "O", "O", "O", "O", "O", "O", "Si", "Si", "Si", "Si", "O", "O", "O", "O", "O", "O", "O", "O", "Si", "Si", "Si", "Si", "O", "O", "O", "O", "O", "O", "O", "O", "Si", "Si", "Si", "Si", "O", "O", "O", "O", "O", "O", "O", "O", "Si", "Si", "Si", "Si", "O", "O", "O", "O", "O", "O", "O", "O", "Si", "Si", "Si", "Si", "O", "O", "O", "O", "Ni", "Ni", "Ni", "Ni", "Ni", "Ni", "Ni", "Ni", "Ni", "Ni", "Ni", "Ni", "Ni", "Ni", "Ni", "Ni", "Ni", "Ni", "Ni", "Ni", "Ni", "Ni", "Ni", "Ni", "Ni", "Ni", "Ni", "Ni", "Ni", "Ni", "Ni", "Ni", "Ni", "Ni", "Ni", "Ni", "Ni", "Ni", "Ni", "Ni", "Ni", "Ni", "Ni", "Ni", "Ni", "Ni", "Ni", "Ni"], "positions_angstrom": [[-8.857, -5.339, 5.5], [-8.857, -2.671, 5.5], [-2.952, -0.003, 5.5], [-2.952, -2.671, 5.5], [-8.857, -4.005, 6.499], [-8.857, -1.337, 6.499], [-2.952, 1.331, 6.499], [-2.952, -1.337, 6.499], [-10.72, -4.004, 6.539], [-4.816, -4.004, 6.539], [-4.816, 1.332, 6.539], [-4.816, -1.336, 6.539], [-6.993, -4.004, 6.538], [-6.993, -1.336, 6.538], [-6.993, -6.672, 6.538], [-1.088, -1.336, 6.538], [-5.904, -5.338, 6.781], [-5.904, -2.67, 6.781], [-5.904, 2.666, 6.781], [-5.904, -0.002, 6.781], [-8.857, -5.337, 7.809], [-8.857, -2.669, 7.809], [-2.952, -0.001, 7.809], [-2.952, -2.669, 7.809], [-5.905, -5.336, 8.478], [-5.905, -2.668, 8.478], [-5.905, 2.667, 8.478], [-5.905, -0.001, 8.478], [-5.905, -4.002, 9.617], [-5.905, -1.334, 9.617], [-5.905, -6.67, 9.617], [-5.905, 1.334, 9.617], [-7.711, -4.002, 9.617], [-7.711, -1.334, 9.617], [-7.711, -6.67, 9.617], [-1.806, -1.334, 9.617], [-10.004, -4.002, 9.617], [-4.099, -4.002, 9.617], [-4.099, 1.334, 9.617], [-4.099, -1.334, 9.617], [-8.857, -5.336, 9.617], [-8.857, -2.668, 9.617], [-2.952, -0.0, 9.617], [-2.952, -2.668, 9.617], [-5.902, -5.334, 10.785], [-5.905, -2.668, 10.782], [-5.905, 2.668, 10.774], [-5.908, -0.003, 10.785], [-8.854, -5.335, 11.461], [-8.854, -2.667, 11.473], [-2.956, 0.001, 11.459], [-2.957, -2.667, 11.472], [-8.848, -4.007, 12.666], [-8.856, -1.332, 12.695], [-2.952, 1.336, 12.654], [-2.962, -1.326, 12.665], [-10.696, -4.013, 12.685], [-4.79, -3.996, 12.703], [-4.8, 1.342, 12.674], [-4.807, -1.334, 12.701], [-7.004, -4.001, 12.699], [-7.019, -1.337, 12.704], [-7.009, -6.676, 12.675], [-1.114, -1.321, 12.683], [-5.895, -5.34, 12.504], [-5.905, -2.668, 12.491], [-5.905, 2.668, 12.484], [-5.913, 0.006, 12.505], [-8.827, -5.353, 13.753], [-8.868, -2.694, 13.763], [-2.984, 0.019, 13.747], [-2.94, -2.638, 13.763], [-10.561, -5.415, 15.696], [-13.994, -2.91, 15.624], [-11.538, -3.183, 15.708], [-11.957, -7.44, 15.695], [-15.402, -5.048, 15.635], [-12.923, -5.2, 15.706], [-13.375, -9.432, 15.802], [-16.929, -6.992, 15.745], [-14.437, -7.33, 15.67], [-14.95, -11.299, 15.677], [-18.374, -8.963, 15.734], [-16.014, -9.193, 15.805], [-11.701, -4.633, 17.679], [-9.243, -4.816, 17.646], [-12.713, -2.411, 17.66], [-13.186, -6.623, 17.648], [-10.682, -6.848, 17.647], [-14.159, -4.379, 17.647], [-14.654, -8.626, 17.709], [-12.17, -8.822, 17.712], [-15.608, -6.395, 17.667], [-16.148, -10.629, 17.698], [-13.679, -10.85, 17.703], [-17.131, -8.39, 17.721], [-12.875, -3.805, 19.654], [-10.415, -4.027, 19.654], [-7.955, -4.249, 19.654], [-14.352, -5.806, 19.654], [-11.891, -6.028, 19.654], [-9.431, -6.25, 19.654], [-15.828, -7.806, 19.654], [-13.368, -8.029, 19.654], [-10.907, -8.251, 19.654], [-17.304, -9.807, 19.654], [-14.844, -10.03, 19.654], [-12.383, -10.252, 19.654], [-10.579, -5.435, 21.655], [-14.024, -2.989, 21.655], [-11.563, -3.212, 21.655], [-12.055, -7.436, 21.655], [-15.5, -4.99, 21.655], [-13.04, -5.213, 21.655], [-13.532, -9.437, 21.655], [-16.976, -6.991, 21.655], [-14.516, -7.214, 21.655], [-15.008, -11.438, 21.655], [-18.452, -8.992, 21.655], [-15.992, -9.215, 21.655]]}, "structure_relaxed_by_DFT": {"cell_angstrom": [[-5.905, 2.668, 0.0], [-5.905, -8.004, 0.0], [0.0, 0.0, 27.155]], "elements": ["O", "O", "O", "O", "Si", "Si", "Si", "Si", "O", "O", "O", "O", "O", "O", "O", "O", "Si", "Si", "Si", "Si", "O", "O", "O", "O", "O", "O", "O", "O", "Si", "Si", "Si", "Si", "O", "O", "O", "O", "O", "O", "O", "O", "Si", "Si", "Si", "Si", "O", "O", "O", "O", "O", "O", "O", "O", "Si", "Si", "Si", "Si", "O", "O", "O", "O", "O", "O", "O", "O", "Si", "Si", "Si", "Si", "O", "O", "O", "O", "Ni", "Ni", "Ni", "Ni", "Ni", "Ni", "Ni", "Ni", "Ni", "Ni", "Ni", "Ni", "Ni", "Ni", "Ni", "Ni", "Ni", "Ni", "Ni", "Ni", "Ni", "Ni", "Ni", "Ni", "Ni", "Ni", "Ni", "Ni", "Ni", "Ni", "Ni", "Ni", "Ni", "Ni", "Ni", "Ni", "Ni", "Ni", "Ni", "Ni", "Ni", "Ni", "Ni", "Ni", "Ni", "Ni", "Ni", "Ni"], "positions_angstrom": [[-8.857, -5.339, 5.5], [-8.857, -2.671, 5.5], [-2.952, -0.003, 5.5], [-2.952, -2.671, 5.5], [-8.857, -4.005, 6.499], [-8.857, -1.337, 6.499], [-2.952, 1.331, 6.499], [-2.952, -1.337, 6.499], [-10.72, -4.004, 6.539], [-4.816, -4.004, 6.539], [-4.816, 1.332, 6.539], [-4.816, -1.336, 6.539], [-6.993, -4.004, 6.538], [-6.993, -1.336, 6.538], [-6.993, -6.672, 6.538], [-1.088, -1.336, 6.538], [-5.904, -5.338, 6.781], [-5.904, -2.67, 6.781], [-5.904, 2.666, 6.781], [-5.904, -0.002, 6.781], [-8.857, -5.337, 7.809], [-8.857, -2.669, 7.809], [-2.952, -0.001, 7.809], [-2.952, -2.669, 7.809], [-5.905, -5.336, 8.478], [-5.905, -2.668, 8.478], [-5.905, 2.667, 8.478], [-5.905, -0.001, 8.478], [-5.905, -4.002, 9.617], [-5.905, -1.334, 9.617], [-5.905, -6.67, 9.617], [-5.905, 1.334, 9.617], [-7.711, -4.002, 9.617], [-7.711, -1.334, 9.617], [-7.711, -6.67, 9.617], [-1.806, -1.334, 9.617], [-10.004, -4.002, 9.617], [-4.099, -4.002, 9.617], [-4.099, 1.334, 9.617], [-4.099, -1.334, 9.617], [-8.857, -5.336, 9.617], [-8.857, -2.668, 9.617], [-2.952, 0.0, 9.617], [-2.952, -2.668, 9.617], [-5.904, -5.332, 10.743], [-5.905, -2.668, 10.756], [-5.905, 2.668, 10.738], [-5.905, -0.004, 10.735], [-8.848, -5.335, 11.449], [-8.844, -2.667, 11.455], [-2.961, -0.002, 11.448], [-2.965, -2.668, 11.456], [-8.854, -4.008, 12.624], [-8.855, -1.333, 12.638], [-2.954, 1.332, 12.613], [-2.956, -1.328, 12.624], [-10.679, -4.047, 12.661], [-4.777, -3.968, 12.711], [-4.789, 1.367, 12.676], [-4.798, -1.361, 12.738], [-7.012, -3.974, 12.73], [-7.032, -1.366, 12.718], [-7.021, -6.704, 12.671], [-1.13, -1.292, 12.669], [-5.889, -5.355, 13.011], [-5.905, -2.665, 12.428], [-5.905, 2.664, 12.407], [-5.919, 0.02, 13.058], [-8.835, -5.356, 13.738], [-8.896, -2.691, 13.738], [-2.977, 0.018, 13.733], [-2.914, -2.645, 13.739], [-10.56, -5.418, 15.531], [-14.005, -2.938, 15.551], [-11.591, -3.172, 15.392], [-11.977, -7.497, 15.409], [-15.454, -5.054, 15.559], [-12.98, -5.227, 15.536], [-13.424, -9.46, 15.643], [-16.965, -7.003, 15.602], [-14.476, -7.335, 15.59], [-14.993, -11.335, 15.596], [-18.407, -9.008, 15.597], [-16.034, -9.208, 15.641], [-11.724, -4.652, 17.483], [-9.267, -4.852, 17.537], [-12.72, -2.438, 17.536], [-13.181, -6.646, 17.508], [-10.727, -6.866, 17.505], [-14.179, -4.418, 17.537], [-14.674, -8.664, 17.586], [-12.203, -8.849, 17.562], [-15.632, -6.422, 17.56], [-16.183, -10.66, 17.558], [-13.686, -10.879, 17.573], [-17.137, -8.415, 17.569], [-12.888, -3.831, 19.537], [-10.428, -4.053, 19.537], [-7.967, -4.276, 19.537], [-14.364, -5.832, 19.537], [-11.904, -6.054, 19.537], [-9.444, -6.277, 19.537], [-15.841, -7.833, 19.537], [-13.38, -8.055, 19.537], [-10.92, -8.278, 19.537], [-17.317, -9.834, 19.537], [-14.856, -10.056, 19.537], [-12.396, -10.279, 19.537], [-10.592, -5.462, 21.538], [-14.036, -3.016, 21.538], [-11.576, -3.238, 21.538], [-12.068, -7.463, 21.538], [-15.513, -5.017, 21.538], [-13.052, -5.239, 21.538], [-13.544, -9.464, 21.538], [-16.989, -7.018, 21.538], [-14.528, -7.24, 21.538], [-15.02, -11.464, 21.538], [-18.465, -9.019, 21.538], [-16.005, -9.241, 21.538]]}, "notes_on_the_results": {"warnings": ["The film lies on a thinner slab than the surface energy is for, and wasn't tried on a thicker one."]}, "run_times": ["search of a film's placings with PET-MAD (120 atoms): 104 s on 16 vCPUs (AMD EPYC).", "r²SCAN+rVV10 relaxation of a slab (120 atoms): 1,507 s on 60 vCPUs (Intel Xeon).", "r²SCAN+rVV10 relaxation of a slab, 4 runs (48 to 72 atoms): 66 to 376 s each on 16 vCPUs (AMD EPYC, Intel Xeon).", "r²SCAN+rVV10 levels of a slab (120 atoms): 115 s on 60 vCPUs (AMD EPYC)."]}